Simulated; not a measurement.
{"formula": "MgCl2", "space_group": "R-3m", "property": "phonon spectrum", "method": {"name": "harmonic phonons by finite displacements in r²SCAN+rVV10", "program": "The DFT code for the forces and phonopy 4.13 for the dynamical matrices, with our own scripts for the force constants, their interpolation and the sums", "known_error": "In our tests of r²SCAN on insulators without moments, the highest optical frequency at Γ, without any longitudinal shift, was typically 1.3% from the measured one (91 crystals) and the entropy at 298 K 1.2% (62), with nine in ten within about 6 and 4%, but one soft polar mode was 30% too low. Those tests had phonopy's usual interpolation, and not this one, which hasn't been tested against measurement. It's least sure for the softest sound waves, which it can make too stiff or too soft, and so for the displacements, above all in layers, chains or molecules."}, "notes": ["The force constants are from frozen waves at 20 distinct wavevectors, on a superlattice that is at least 20 Å across.", "The LO–TO splitting is from Born charges and ε∞ found by perturbation theory with r²SCAN.", "The optical frequencies at Γ are without the shift of the longitudinal modes.", "The sums over the modes are given whether or not the crystal survives to each temperature, and leave out anharmonicity and thermal expansion.", "An instability between the calculated wavevectors could be missed, as could a weak one to a uniform strain.", "The Debye temperature is that of a Debye spectrum with the same mean frequency, and can lie far from the usual one, which rests on the sound waves.", "Wavevectors q are in the reciprocal axes of the conventional cell.", "The remaining notes are on the crystal's structure and ground state.", "The gap of a halide in r²SCAN+rVV10 is typically 25 to 35% too narrow, by our tests."], "structure": {"cell": {"a": 3.624, "c": 17.513}, "sites": [["Mg", "3a", 0, 0, 0], ["Cl", "6c", 0, 0, 0.2553]], "relaxed_in": "r²SCAN+rVV10", "starting_structure": "a calculated one from the Materials Project"}, "values": {"has_imaginary_modes": false, "highest_frequency_cm-1": 401, "optical_frequencies_at_gamma_cm-1": [162, 162, 247, 254, 254, 350], "highest_longitudinal_frequency_at_gamma_cm-1": 401, "frequencies_at_zone_boundary_cm-1": {"q = (0, 0, 3/2)": [29, 29, 62, 159, 159, 238, 254, 254, 401], "q = (0, 1/2, 1)": [111, 134, 147, 176, 200, 243, 258, 262, 362], "q = (1/2, 0, 1/2)": [116, 132, 152, 190, 197, 239, 257, 261, 351]}, "dispersion_cm-1": {"(ζ, 0, 0)": {"ζ = 0": [0, 0, 0, 162, 162, 247, 254, 350, 371], "ζ = 3/8": [97, 116, 159, 175, 212, 236, 258, 259, 360], "ζ = 3/4": [67, 89, 135, 161, 209, 236, 257, 304, 335], "ζ = 9/8": [50, 51, 78, 161, 176, 239, 255, 295, 374], "ζ = 3/2": [111, 134, 147, 176, 200, 243, 258, 262, 362]}, "(ζ, ζ, 0)": {"ζ = 0": [0, 0, 0, 162, 162, 247, 254, 350, 371], "ζ = 1/6*": [72, 107, 146, 177, 195, 237, 257, 288, 355], "ζ = 1/4": [107, 157, 170, 180, 195, 232, 249, 287, 333], "ζ = 1/3*": [115, 168, 169, 199, 201, 224, 240, 306, 307], "ζ = 1/2": [111, 134, 147, 176, 200, 243, 258, 262, 362]}, "(0, 0, ζ)": {"ζ = 0": [0, 0, 0, 162, 162, 247, 254, 254, 401], "ζ = 3/8*": [11, 11, 23, 161, 161, 246, 254, 254, 401], "ζ = 3/4*": [20, 20, 42, 160, 160, 243, 255, 255, 401], "ζ = 9/8*": [26, 26, 56, 159, 159, 240, 255, 255, 401], "ζ = 3/2": [29, 29, 62, 159, 159, 238, 254, 254, 401]}}, "density_of_states": {"bin_width_cm-1": 25, "percent_of_modes": [0, 2, 4, 5, 8, 5, 17, 9, 6, 13, 13, 6, 3, 6, 4, 0, 0]}, "mean_frequency_cm-1": 205, "mean_frequency_by_element_cm-1": {"Mg": 246, "Cl": 184}, "debye_temperature_of_the_mean_frequency_K": 393, "widest_gap_cm-1": 0, "zero_point_energy_meV_per_atom": 38.1, "vibrational_free_energy_meV_per_atom": {"50 K": 38, "100 K": 35, "200 K": 20, "298 K": -5, "600 K": -124, "1000 K": -341}, "vibrational_entropy_J_per_K_mol_atoms": {"50 K": 2.2, "100 K": 8.3, "200 K": 20.2, "298 K": 28.9, "600 K": 45.5, "1000 K": 58.0}, "isochoric_heat_capacity_J_per_K_mol_atoms": {"50 K": 4.8, "100 K": 13.1, "200 K": 20.6, "298 K": 22.8, "600 K": 24.4, "1000 K": 24.7}, "isochoric_specific_heat_at_298_K_J_per_g_K": 0.718, "mean_on_site_force_constant_N_per_m": {"Mg": 99, "Cl": 80}, "rms_displacement_along_one_axis_at_298_K_Å": {"Mg": 0.123, "Cl": 0.12}, "rms_displacement_along_one_axis_at_0_K_Å": {"Mg": 0.061, "Cl": 0.057}, "rms_displacement_by_axis_at_298_K_Å": {"Mg": {"c": 0.152, "perpendicular to c": 0.105}, "Cl": {"c": 0.131, "perpendicular to c": 0.113}}}, "measured": ["Measured: heat capacity 71.4 J/(mol K) (298.15 K, evaluated compilation).", "Measured: heat capacity 71.2 J/(mol K) (298.15 K).", "Measured: heat capacity 71.15 J/(mol K) (298 K).", "Measured: standard entropy 89.61 J/(mol K) (298.15 K, evaluated compilation).", "Measured: standard entropy 89.6 J/(mol K), or 29.9 J/(K·mol of atoms) (rhombohedral, 298 K).", "Measured: standard entropy 90 J/(mol K) (trigonal)."], "ground_state": {"method": "r²SCAN+rVV10", "program": "dft", "energy_above_hull_meV_per_atom": 0, "magnetic_order": "none"}, "notes_on_the_results": {"notes": ["For the interpolation, each force constant, apart from the dipoles' part, which is summed by Ewald's method, is shared among its pair's periodic images, with weights that fall as the seventh power of their distance, and the shares are then adjusted to meet Born and Huang's conditions of rotational invariance and zero stress. That leaves the modes at the superlattice's own wavevectors as they were calculated.", "The zone's boundary is listed only where a wave doubles the cell. The softest mode there has 74% of its kinetic energy on Cl and 26% on Mg, and moves the atoms mostly perpendicular to c.", "The spectrum has no gap wider than 6 cm⁻¹.", "The dispersion's lines are in the reciprocal axes of the conventional cell, and run from Γ up to the wave that doubles the primitive cell. A point with * is interpolated, which is least sure for the lowest branches, and can make a real mode imaginary, or an imaginary one real. At ζ = 0 the longitudinal modes have their shift for that direction."]}, "run_times": {"this_property": ["r²SCAN+rVV10 single point, 27 runs: from 7 s (3 atoms, 256 k-points) to 23 s (12 atoms, 64 k-points) on 4 vCPUs (AMD EPYC), summing to 8.1 min.", "r²SCAN+rVV10 single point, 44 runs (24 atoms, 32 k-points): 8 to 15 s each on 16 vCPUs (AMD EPYC), summing to 8.5 min.", "r²SCAN DFPT permittivity and Born charges with their ground state (3 atoms, 196 k-points, further k-points of its own for the field's response): 10 s on 4 vCPUs (AMD EPYC).", "phonopy, phonon spectrum and thermal properties from given force constants (3 atoms): 2 s on 4 vCPUs (AMD EPYC).", "phonopy, phonon spectrum and thermal properties from given force constants (3 atoms): 5 s on 1 vCPU (Intel Xeon).", "phonopy, phonon density of states from given force constants (3 atoms): 2 s on 1 vCPU (Intel Xeon).", "phonopy, phonon dispersion from given force constants (3 atoms): 1 s on 1 vCPU (Intel Xeon).", "Together these used 2.8 vCPU-hours."]}}